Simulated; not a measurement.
{"formula": "La4NiSn8", "space_group": "Pmm2", "property": "surface energy and work function", "of": {"face": "(0 1 0)", "terminations": ["half a plane of La2Sn4, with La2NiSn4 at 2.28 Å beneath it as cut", "half a plane of La2Sn4, with La2NiSn4 at 2.28 Å beneath it as cut"]}, "method": {"name": "r²SCAN on a slab", "program": "dft", "known_error": "In our r²SCAN tests, work functions were 0.2 eV too low on average and up to 0.7 (37 faces of 16 crystals), and five elements' mean surface energies within 21% of measurement; compounds' are untested."}, "notes": ["The slab has no spin, so any moment that Ni would take up at the face is left out.", "The surface stress is rough: in our test on one face of a metal, it went from 0.8 to 1.9 N/m with the mesh and the thickness.", "The cut leaves half of one plane on each side, and a face that ends in a whole plane can have very different values.", "The cut breaks 19.9 La–Sn (3.31 to 3.68 Å), 7.5 Sn–Sn (2.93 to 3.20 Å), 2.5 La–Ni (3.53 Å) and 1.2 Ni–Sn (2.59 Å) bonds per nm², for the two new faces together.", "The slab's two sides end in the same planes, but their atoms may lie differently, so its energy and stress are their means, and any pair of numbers has one for each.", "The slab is bare and stoichiometric. A learned potential (PET-OMat) chose its cut and starting positions, from which r²SCAN relaxed it, with its middle held. A reconstruction may have been missed, and no other thickness was tried.", "The values leave out spin–orbit coupling."], "caution": "Some of these results are doubtful; see the notes after them.", "structure": {"cell": {"a": 4.478, "b": 4.564, "c": 17.914}, "sites": [["La", "1a", 0, 0, 0], ["La", "1b", 0, 0.5, 0.5016], ["La", "1c", 0.5, 0, 0.2097], ["La", "1d", 0.5, 0.5, 0.7117], ["Ni", "1a", 0, 0, 0.7947], ["Sn", "1a", 0, 0, 0.3578], ["Sn", "1a", 0, 0, 0.6541], ["Sn", "1b", 0, 0.5, 0.1597], ["Sn", "1b", 0, 0.5, 0.8626], ["Sn", "1c", 0.5, 0, 0.5502], ["Sn", "1c", 0.5, 0, 0.8619], ["Sn", "1d", 0.5, 0.5, 0.0541], ["Sn", "1d", 0.5, 0.5, 0.3536]], "relaxed_in": "r²SCAN", "starting_structure": "a calculated one from the Alexandria database", "slab": {"atoms": 39, "thickness_A": 13.7, "surface_cell": {"a": 4.48, "b": 17.91, "gamma": 90.0}}}, "values": {"mean_surface_energy_J_per_m2": 0.93, "work_function_eV": [3.28, 3.32], "mean_tensile_surface_stress_averaged_over_directions_N_per_m": 0.2, "outer_atoms_move_out_from_slab_middle_A": [{"La": -0.33, "Sn": {"least": 0.09, "greatest": 0.26}}, {"La": -0.27, "Sn": {"least": -0.01, "greatest": 0.14}}]}, "ground_state": {"method": "r²SCAN", "program": "dft", "energy_above_hull_meV_per_atom": 13, "magnetic_order": "none"}, "notes_on_the_results": {"notes": ["Relaxing forms new Sn–Sn bonds of 2.88 Å in place of severed ones.", "It moves Sn atoms by up to 1.8 Å, so the values are of a face that has rearranged, and may no longer end as it was cut.", "Another cut of this face gives 1.05 J/m², as the mean of its two sides."]}, "run_times": {"this_property": ["The learned potential PET-OMat, first guess at the structure, which DFT may not use (13 atoms): 8 s on 4 vCPUs (Intel Xeon).", "The learned potential PET-OMat, screening and relaxations of candidate slabs, 4 runs (at most 112 atoms): from 44 s (1 face) to 7.5 min (14 faces) on 16 vCPUs (AMD EPYC), summing to 10 min.", "r²SCAN relaxation in a fixed cell, 6 runs (cell with vacuum): from 33 s (13 atoms, 72 k-points, 6 steps) to 9.6 min (39 atoms, 24 k-points, 8 steps) on 16 vCPUs, summing to 25 min.", "r²SCAN single point, 9 runs: from 27 s (13 atoms, 156 k-points, cell with vacuum) to 5.0 min (39 atoms, 52 k-points, cell with vacuum) on 16 vCPUs, summing to 13 min.", "Together these used 13 vCPU-hours.", "These runs were for 6 cuts of its faces together."]}}